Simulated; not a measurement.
{"formula": "W2O2(PO4)(P2O7)", "space_group": "P-1", "property": "electric field gradients and quadrupole couplings", "method": {"name": "r²SCAN+U (U = 3 eV on W)", "program": "dft", "known_error": "In our tests on 74 crystals, none a known magnet or with a U, 83 quadrupole couplings lay typically 10% from the measured ones, but small ones can be far off, and in four salts with nearly degenerate d orbitals Fe's Mössbauer splittings were mostly 1.6 to 3 times too large."}, "notes": ["The gradients are for atoms at rest. Vzz is the tensor's principal value of largest size. A coupling is the size of eQVzz/h, for the isotope's tabulated quadrupole moment Q (Stone, IAEA, INDC(NDS)-0833, 2021). A site's number counts its element's sites in the structure's order.", "Spin–orbit coupling is left out, which can move the gradients at and beside W. In our tests it moved some heavy elements' by next to nothing, and Bi's in Bi₂Se₃ by over half.", "We haven't compared a gradient at W1 and W2 with measurement, so the known error doesn't cover it.", "The gradients are those of the magnetic state, whose order, uneven filling of the orbitals or slight distortion can give a site a gradient or an asymmetry that the structure's symmetry forbids. Where it makes a site's atoms differ, the largest is given. An NQR line leaves out the hyperfine field of that order, which would split it.", "The remaining notes are on the crystal's structure and ground state.", "The gap in r²SCAN+U may be too narrow, but a U on Mo or W can also open a gap in a crystal that is really a metal.", "The magnetic orders were compared without spin–orbit coupling, which is strong on W, and can change which is lowest.", "r²SCAN+U can choose the wrong magnetic order, or give one to a crystal that really has none.", "A U can give moments to a compound with one d electron that really has none, as it does the metal SrVO₃, and VO₂, whose ions really pair."], "caution": "Some of these results are doubtful; see the notes after them.", "structure": {"cell": {"a": 6.346, "b": 6.907, "c": 12.419, "alpha": 81.45, "beta": 87.1, "gamma": 76.13}, "sites": [["W", "2i", 0.1951, 0.1723, 0.1278], ["W", "2i", 0.2389, 0.1868, 0.6218], ["P", "2i", 0.1347, 0.3782, 0.354], ["P", "2i", 0.2614, 0.9912, 0.8785], ["P", "2i", 0.279, 0.7436, 0.3141], ["O", "2i", 0.0812, 0.8098, 0.3857], ["O", "2i", 0.0943, 0.5019, 0.6395], ["O", "2i", 0.1036, 0.8534, 0.875], ["O", "2i", 0.1614, 0.2135, 0.2784], ["O", "2i", 0.1442, 0.4206, 0.081], ["O", "2i", 0.2182, 0.1691, 0.7899], ["O", "2i", 0.2379, 0.2786, 0.4606], ["O", "2i", 0.237, 0.0645, 0.9901], ["O", "2i", 0.2713, 0.8669, 0.2021], ["O", "2i", 0.2833, 0.5191, 0.2936], ["O", "2i", 0.3297, 0.9354, 0.626], ["O", "2i", 0.4814, 0.7282, 0.3767], ["O", "2i", 0.4916, 0.8559, 0.8712]], "relaxed_in": "r²SCAN+U (U = 3 eV on W)", "starting_structure": "a calculated one from the Alexandria database"}, "values": {"sites": {"W1": {"Vzz_1e21_V_per_m2": -26.8, "asymmetry": 0.14}, "W2": {"Vzz_1e21_V_per_m2": 9.37, "asymmetry": 0.51}, "P1": {"Vzz_1e21_V_per_m2": 4.32, "asymmetry": 0.91}, "P2": {"Vzz_1e21_V_per_m2": -2.58, "asymmetry": 0.78}, "P3": {"Vzz_1e21_V_per_m2": 4.75, "asymmetry": 0.2}, "O1": {"Vzz_1e21_V_per_m2": 10.2, "asymmetry": 0.27, "Vzz_axis": "at 13° to its shortest bond (to P)", "isotope": "17O", "quadrupole_coupling_size_MHz": 6.3, "highest_NQR_line_MHz": 1.86}, "O2": {"Vzz_1e21_V_per_m2": 9.12, "asymmetry": 0.25, "Vzz_axis": "towards a neighbouring P", "isotope": "17O", "quadrupole_coupling_size_MHz": 5.65, "highest_NQR_line_MHz": 1.67}, "O3": {"Vzz_1e21_V_per_m2": 11.0, "asymmetry": 0.13, "Vzz_axis": "towards a neighbouring P", "isotope": "17O", "quadrupole_coupling_size_MHz": 6.81, "highest_NQR_line_MHz": 2.04}, "O4": {"Vzz_1e21_V_per_m2": 10.7, "asymmetry": 0.25, "Vzz_axis": "towards a neighbouring P", "isotope": "17O", "quadrupole_coupling_size_MHz": 6.6, "highest_NQR_line_MHz": 1.96}, "O5": {"Vzz_1e21_V_per_m2": -6.15, "asymmetry": 0.14, "Vzz_axis": "towards a neighbouring W", "isotope": "17O", "quadrupole_coupling_size_MHz": 3.81, "highest_NQR_line_MHz": 1.14}, "O6": {"Vzz_1e21_V_per_m2": 9.98, "asymmetry": 0.33, "Vzz_axis": "at 14° to its shortest bond (to P)", "isotope": "17O", "quadrupole_coupling_size_MHz": 6.18, "highest_NQR_line_MHz": 1.82}, "O7": {"Vzz_1e21_V_per_m2": 11.3, "asymmetry": 0.1, "Vzz_axis": "towards a neighbouring P", "isotope": "17O", "quadrupole_coupling_size_MHz": 7.0, "highest_NQR_line_MHz": 2.1}, "O8": {"Vzz_1e21_V_per_m2": 11.5, "asymmetry": 0.14, "Vzz_axis": "towards a neighbouring P", "isotope": "17O", "quadrupole_coupling_size_MHz": 7.12, "highest_NQR_line_MHz": 2.13}, "O9": {"Vzz_1e21_V_per_m2": 9.71, "asymmetry": 0.15, "Vzz_axis": "towards a neighbouring P", "isotope": "17O", "quadrupole_coupling_size_MHz": 6.01, "highest_NQR_line_MHz": 1.8}, "O10": {"Vzz_1e21_V_per_m2": 13.2, "asymmetry": 0.52, "Vzz_axis": "at 26° to its shortest bond (to P)", "isotope": "17O", "quadrupole_coupling_size_MHz": 8.15, "highest_NQR_line_MHz": 2.33}, "O11": {"Vzz_1e21_V_per_m2": -5.73, "asymmetry": 0.17, "Vzz_axis": "towards a neighbouring W", "isotope": "17O", "quadrupole_coupling_size_MHz": 3.55, "highest_NQR_line_MHz": 1.06}, "O12": {"Vzz_1e21_V_per_m2": 10.8, "asymmetry": 0.14, "Vzz_axis": "towards a neighbouring P", "isotope": "17O", "quadrupole_coupling_size_MHz": 6.71, "highest_NQR_line_MHz": 2.01}, "O13": {"Vzz_1e21_V_per_m2": 11.1, "asymmetry": 0.2, "Vzz_axis": "towards a neighbouring P", "isotope": "17O", "quadrupole_coupling_size_MHz": 6.84, "highest_NQR_line_MHz": 2.04}}}, "ground_state": {"method": "r²SCAN+U", "program": "dft", "energy_above_hull_meV_per_atom": 1, "magnetic_order": "ferromagnetic", "kind_of_order_is_decided_in_this_method": false}, "notes_on_the_results": {"notes": ["By Löwdin's projections, O10's p orbital along the axis of Vzz holds 1.48 electrons, and the two across it 1.80 each on average; O7's p orbital along the axis of Vzz holds 1.53 electrons, and the two across it 1.78 each on average; O8's p orbital along the axis of Vzz holds 1.53 electrons, and the two across it 1.78 each on average. These counts move charge from anions to cations, so they compare only between sites with like neighbours, and to about 0.03 electron. In our tests such counts followed large changes of a gradient, but not always those of about 10%.", "Where the asymmetry is near 1, Vzz's sign and axis say little.", "The remaining notes are on the crystal's structure and ground state.", "The magnetic order is undecided, since the lowest states are too close to rank with confidence.", "The gap depends on the order: in r²SCAN+U and on the same k-points, another state, with opposed spins and no net moment, has a gap that is 0.13 eV wider.", "The electrons with a U may settle in several states, and this is the lowest that a search found in this cell."]}, "run_times": {"this_property": ["r²SCAN+U single point with electric field gradients (36 atoms, 90 k-points, spin-polarised): 68 s on 16 vCPUs (AMD EPYC).", "r²SCAN+U single point (36 atoms, 90 k-points, spin-polarised): 83 s on 16 vCPUs (AMD EPYC).", "Together these used 40 vCPU-minutes."]}}